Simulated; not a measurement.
{"formula": "KLi6TaO6", "space_group": "R-3m", "property": "orbital make-up of the electronic states", "method": {"name": "r²SCAN, with Löwdin's projections of the states", "program": "our DFT code", "known_error": "In our tests on 61 crystals, our DFT code and VASP agreed within 0.05 eV on a centre and 1 point on a share nine times in ten, but another choice of orbitals often changes a share by 10 to 60% of itself, and typically moves a centre by 0.1 eV, or by 0.3 for an early metal's d and 0.7 for a metal's p."}, "notes": ["Our DFT code projects the states on free atoms' orbitals, made orthogonal by Löwdin's method, and our own script averages over energy, so counts and shares are approximate.", "A shell's centre is the mean energy of the middle 80% of its filled states, over all its element's atoms, and its marks are the means around their 10% and 90% points. Its count includes its share of the bonds, so a formally empty shell has one too.", "What a shell has below the lowest energy that is counted, as in the 2s bands of N, O and F, is left out, so its count can be short.", "Energies are from the valence-band top, and states are counted down to −12 eV, or −17 for K 3p. A shell may have gaps between its marks, so its centre is a mean and needn't be a level. Weight in a distant band can pull a mark far out, and the centre too.", "The shares of the highest filled and the lowest empty state are means over any states that are degenerate with them. Those within 0.3 eV can differ, since a flatter band nearby can outweigh that state.", "The rest of the states lies in shells that aren't named, such as most elements' outer s, or in no orbital, as between the atoms. Most metals' empty p shells aren't projected on, so their neighbours' counts and shares take in part of that weight.", "These states are calculated without spin–orbit coupling, which would split Ta 5d.", "The remaining notes are on the crystal's structure and ground state.", "In a wide-gap oxide of Ti, V, Nb, Ta, Mo or W, the gap in r²SCAN is typically 0 to 15% below the measured edge of absorption, by our tests."], "structure": {"cell": {"a": 8.191, "c": 7.188}, "sites": [["K", "3a", 0, 0, 0], ["Li", "18g", 0.3441, 0, 0.5], ["Ta", "3b", 0, 0, 0.5], ["O", "18h", 0.1187, 0.8813, 0.6531]], "relaxed_in": "r²SCAN", "starting_structure": "a calculated one from the Materials Project"}, "values": {"filled_shells": {"K 3p": {"electrons_per_atom": 5.9, "centre_eV": -12.8, "lower_mark_eV": -12.9, "upper_mark_eV": -12.7}, "Ta 5d": {"electrons_per_atom": 2.4, "centre_eV": -3.25, "lower_mark_eV": -3.7, "upper_mark_eV": -2.6}, "O 2p": {"electrons_per_atom": 5.2, "centre_eV": -1.73, "lower_mark_eV": -3.5, "upper_mark_eV": -0.5}}, "shares_within_0.3_eV_of_the_valence_band_top_percent": {"O 2p": 98, "the rest": 2}, "shares_within_0.3_eV_of_the_conduction_band_bottom_percent": {"Ta 5d": 69, "O 2p": 20, "the rest": 10}, "shares_of_the_highest_filled_state_percent": {"O 2p": 99, "the rest": 1}, "shares_of_the_lowest_empty_state_percent": {"Ta 5d": 68, "O 2p": 17, "the rest": 15}}, "ground_state": {"method": "r²SCAN", "program": "our DFT code", "energy_above_hull_meV_per_atom": 0, "magnetic_order": "none"}, "notes_on_the_results": {"notes": ["The highest energy at which K 3p holds most of the states is −12.65 eV, and the next band begins 8.55 eV above that."]}, "run_times": {"this_property": ["Our DFT code, r²SCAN single point with density of states (14 atoms, 5×5×5 k-mesh, 11×11×11 k-mesh for the density of states): 7 s on 16 vCPUs (AMD EPYC)."]}}